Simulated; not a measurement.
{"formula": "KNa2NpF6", "space_group": "R3", "property": "magnetic ground state among collinear orders", "method": {"name": "r²SCAN", "program": "dft", "known_error": "On compounds of Ce, Yb and the actinides in our tests, it told rightly whether a magnet has a net moment or is an antiferromagnet in 29 of 41, and gave moments to 30 of 43 that have no magnetic order."}, "notes": ["The moments are spins alone, and a site's is that within a sphere whose radius is about 0.4 of its atom's shortest bond.", "The values with spin–orbit coupling rest on a further run, with no atom moved and the spins started along c. All the others leave it out. A small change in an actinide's spin doesn't show that the coupling matters little.", "A partly filled 5f shell has several states in r²SCAN, and a calculation can end in one that is up to 0.1 eV per atom above the lowest, with another gap and another ranking of the magnetic orders.", "The moments on neptunium are the spins alone, without the orbital moment, which opposes the spin and is usually as large or larger. The real moments on neptunium, and their order, may be quite different, or they may vanish.", "r²SCAN puts the filled 5f levels of neptunium too high and the empty ones too low, so the real gap may be much wider than r²SCAN's, as it was by 1.5 to 2 eV in our tests of three dioxides.", "With spin–orbit coupling a gap in r²SCAN is usually too narrow, so it needn't be nearer the real one than the gap without."], "caution": "Some of these results are doubtful; see the notes after them.", "structure": {"cell": {"a": 6.018, "c": 15.359}, "sites": [["K", "3a", 0, 0, 0], ["Na", "3a", 0, 0, 0.2242], ["Na", "3a", 0, 0, 0.7289], ["Np", "3a", 0, 0, 0.5127], ["F", "9b", 0.0379, 0.6897, 0.7984], ["F", "9b", 0.1023, 0.3708, 0.2889]], "relaxed_in": "r²SCAN", "starting_structure": "a calculated one from the Alexandria database"}, "values": {"magnetic_order": "ferromagnetic", "kind_of_order_is_decided_in_this_method": false, "net_moment_μB_per_formula_unit": 4.0, "magnetisation_T": 0.29, "site_moments_μB": {"Np": 3.41}, "with_spin_orbit": {"sizes_of_spin_moments_μB": {"Np": 3.28}, "net_spin_moment_μB_per_formula_unit": 3.87}, "without_it_on_the_same_k_points": {"sizes_of_spin_moments_μB": {"Np": 3.41}, "net_spin_moment_μB_per_formula_unit": 4.0}, "list_of_orders": [{"order": "spins opposed in none of the Np–Np pairs at 6.02 Å and all at 6.19 Å", "energy_meV_per_magnetic_atom": -132}, {"order": "spins opposed in 2/3 of the Np–Np pairs at 6.02 Å and 2/3 at 6.19 Å", "energy_meV_per_magnetic_atom": -106}, {"order": "spins opposed in 2/3 of the Np–Np pairs at 6.02 Å and 1/3 at 6.19 Å", "energy_meV_per_magnetic_atom": -105}, {"order": "parallel spins", "energy_meV_per_magnetic_atom": 0}]}, "ground_state": {"method": "r²SCAN", "program": "dft", "energy_above_hull_meV_per_atom": 69}, "notes_on_the_results": {"notes": ["By their coarse meshes of k-points, the list's energies can be several meV off.", "The magnetic order is undecided, since the lowest states are too close to rank with confidence. One of them has opposed spins and no net moment, and the values are for another.", "This is the lowest state found from four collinear starts. The list's distances and energies, per Np, are from rougher runs with fewer k-points, on the structure relaxed from parallel spins. With the full k-points, and relaxed only where that promised a gain, the best other state lies 0.4 meV per Np higher. The gap depends on the order: in r²SCAN and on the same k-points, another state, with opposed spins and no net moment, has a gap that is 0.09 eV wider.", "Started afresh as the opposed orders were, parallel spins lie at −133 meV per Np too, with another filling of the orbitals. So the differences from parallel spins in the list aren't couplings of the spins, and the order is in doubt."]}}